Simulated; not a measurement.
{"formula": "LaIBr2", "space_group": "Cmcm", "property": "Bader charges", "method": {"name": "r²SCAN+rVV10, with Bader's analysis of the density", "program": "our DFT code", "known_error": "In our tests on over 100 crystals, our DFT code's and VASP's mean charges of an element differed by 0.01 e in the median, and by about 0.3 e at most, in perchlorates, where our DFT code's match a calculation with all the electrons."}, "notes": ["A Bader charge is not an oxidation state: in a salt it's usually smaller, and in an alloy it also counts how the atoms share the space.", "Our own script averages the atoms' charges, and gives any maximum of the density on a bond between two like atoms of a non-metal or metalloid to those atoms.", "The values leave out spin–orbit coupling.", "The remaining notes are on the crystal's structure and ground state.", "The gap of a halide in r²SCAN+rVV10 is typically 25 to 35% too narrow, by our tests.", "With spin–orbit coupling a gap in r²SCAN+rVV10 is usually too narrow, so it needn't be nearer the real one than the gap without."], "caution": "The crystal's structure or ground state is in some doubt; see the notes after the results.", "values": {"mean_charges_e": {"La": 1.98, "I": -0.6, "Br": -0.69}, "mean_basin_volumes_Å3": {"La": 21.4, "I": 43.7, "Br": 32.3}}, "structure": {"cell": {"a": 4.429, "b": 12.568, "c": 9.321}, "sites": [["La", "4c", 0, 0.2524, 0.25], ["I", "4c", 0, 0.5644, 0.25], ["Br", "8f", 0, 0.1497, 0.5633]], "relaxed_in": "r²SCAN+rVV10", "starting_structure": "a calculated one, made by putting other elements into a structure from the Materials Project or the Crystallography Open Database and relaxing it with the learned potential PET-OMat"}, "ground_state": {"method": "r²SCAN+rVV10", "program": "our DFT code", "energy_above_hull_meV_per_atom": 12, "magnetic_order": "none"}, "notes_on_the_results": {"notes": ["The remaining notes are on the crystal's structure and ground state.", "The crystal's relaxation moved far from the starting structure.", "The crystal's strongest bonds, judged by their lengths, formed layers before its relaxation, and now form a three-dimensional network.", "Another structure of this formula, one from OQMD in space group P2_1/m, lies 11 meV per atom below the crystal."]}, "run_times": {"this_property": ["Our DFT code, r²SCAN+rVV10 single point with Bader charges (8 atoms, 144 k-points): 36 s on 4 vCPUs (Intel Xeon)."]}}